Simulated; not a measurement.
{"material": "amorphous As₂₈Sb₂₃Se₂₅Te₂₄", "family": "infrared chalcogenide glasses", "design": {"base": "As", "second": "Se", "second_percent": 25, "third": "Sb", "third_percent": 23, "fourth": "Te", "fourth_percent": 24}, "nominal_atomic_percent": {"As": 28.0, "Sb": 23.0, "Se": 25.0, "Te": 24.0}, "method": "One cell of this glass, which learned potentials quenched from the melt and DFT then relaxed. One cell's values scatter about the glass's. The melts were cooled under a load, which was chosen to bring six trial glasses near their measured densities. So fast a quench leaves more disorder than a real glass has, and the composition may really crystallise or unmix. VASP then calculated the cells in r²SCAN+rVV10 at one k-point, without spin. A cell counts as relaxed if no force is over 0.15 eV/Å. A learned potential proposes how the ions follow a strain or a field, and directions in which it slides are pinned. That can leave one cell's modulus a fifth too high. The moduli are Voigt's averages, an upper bound. Neighbours are counted within 0.4 Å of the sum of their covalent radii but not across four-membered rings, and their means are over the atoms. The mean bond length averages each kind of bond's median. The formation energy is from the elements' crystals and molecules, whose runs had their own cutoff and k-meshes, with no correction. The electrons' responses are plain r²SCAN's. The spectrum is of independent electrons on a finer mesh, with the empty bands raised by HSE06's shift. Tauc's line is fitted where α is 100,000 to 400,000 per cm. The index is at 1550 nm, from that spectrum alone. The index leaves out the defects' absorption, below the Tauc gap or under 0.25 eV in r²SCAN. A nearly gapless cell's index can be a fifth from the others'.", "check_against_measurements": {"summary": "Against measurements on chalcogenide films and glasses, this method's mean error, and its root-mean-square error in a change, were: density 3% low and 4% (32 cases, and 1 with no value); Young's modulus 14% low and 20% (32 cases); index 7% high and 11% (18 cases); dielectric constant κ 4% high and 24% (8 cases, and 2 with no value); Tauc gap 22% low and 29% (27 cases). Over amorphous materials of all sorts, they were 1% high and 2% for 50 bond lengths, and 1% high and 13% for 53 coordination numbers. Between like materials the Tauc gap did no better than predicting no change. There were too few cases to judge dielectric constant κ. No formation energy or thermal conductivity was compared.", "properties": {"density": {"bar": "met", "least_change_taken_as_resolved": "10%"}, "Young's modulus": {"bar": "missed, with an error in a change of 20%, against a bar of 13% and 44% for predicting no change", "least_change_taken_as_resolved": "22%"}, "refractive index": {"bar": "missed, with an error in a change of 11%, against a bar of 3.5% and 22% for predicting no change", "least_change_taken_as_resolved": "13%"}, "mean bond length": {"bar": "missed, with an error in a change of 2.7% among films, against a bar of 2% and 22% for predicting no change", "least_change_taken_as_resolved": "4%"}, "mean coordination number": {"bar": "missed, with an error in a change of 13% (15% among films), against a bar of 10% and 69% for predicting no change", "least_change_taken_as_resolved": "17%"}}, "failed": {"Tauc gap, between like materials": "an error in a change of 29%, against a bar of 9% and 24% for predicting no change"}}, "atoms_in_the_cell": {"As": 27, "Sb": 23, "Se": 25, "Te": 24}, "density_g_per_cm3": 5.205, "youngs_modulus_gpa": 19.479, "mean_coordination": 2.505, "mean_bond_length_angstrom": 2.642, "formation_energy_ev_per_atom": -0.012, "static_dielectric_constant": 24.094, "refractive_index": 3.78, "tauc_gap_ev": 0.987, "bulk_modulus_gpa": 15.291, "shear_modulus_gpa": 7.564, "electronic_dielectric_constant": 12.738, "hse06_gap_between_levels_at_gamma_ev": 0.728, "failures": [], "structure_from_the_learned_potential": {"cubic_cell_side_angstrom": 14.519, "positions_angstrom": {"As": [[10.818, 0.07, 6.449], [6.627, 6.601, 4.091], [9.608, 13.566, 10.018], [2.958, 1.729, 0.71], [14.11, 3.876, 4.875], [13.102, 0.168, 5.452], [5.418, 4.481, 7.547], [11.01, 0.759, 8.856], [9.62, 6.935, 2.266], [3.536, 12.125, 4.923], [12.236, 4.933, 6.067], [1.214, 2.901, 2.049], [8.24, 3.138, 0.026], [12.742, 12.947, 3.611], [4.044, 6.353, 8.469], [7.46, 5.719, 1.882], [14.504, 11.112, 6.286], [8.666, 14.39, 4.385], [0.269, 4.084, 0.056], [8.95, 3.162, 3.847], [5.199, 12.915, 6.549], [12.569, 2.108, 3.951], [10.821, 2.837, 5.503], [0.358, 11.712, 3.905], [7.004, 6.448, 10.36], [9.944, 2.349, 1.692], [5.344, 0.549, 5.356]], "Sb": [[6.082, 9.471, 1.135], [2.987, 4.912, 2.06], [9.863, 12.485, 13.574], [10.587, 4.474, 9.434], [0.668, 8.044, 8.693], [10.534, 11.933, 6.702], [5.405, 12.815, 12.453], [5.319, 4.316, 12.992], [13.988, 5.804, 11.653], [8.708, 9.798, 9.447], [4.865, 8.863, 12.037], [9.952, 5.004, 13.631], [5.671, 1.827, 10.025], [8.441, 1.404, 12.496], [11.646, 9.139, 12.663], [3.093, 13.419, 8.169], [0.768, 7.735, 4.464], [1.376, 12.764, 0.996], [0.903, 2.455, 10.408], [1.48, 10.493, 12.322], [6.531, 8.185, 6.673], [10.739, 10.279, 1.977], [13.389, 13.097, 11.476]], "Se": [[7.574, 0.938, 6.254], [9.384, 12.442, 1.592], [6.174, 9.489, 8.95], [7.514, 5.591, 8.081], [6.339, 7.018, 0.237], [11.36, 11.943, 10.122], [5.899, 13.663, 10.056], [3.223, 14.264, 2.044], [11.55, 4.0, 1.001], [4.759, 3.012, 1.757], [8.765, 11.996, 4.805], [14.381, 10.93, 10.359], [11.463, 3.766, 11.795], [3.555, 10.704, 10.743], [9.197, 2.322, 8.878], [9.07, 7.46, 10.859], [2.375, 5.248, 14.037], [3.778, 9.45, 14.353], [7.601, 4.455, 11.597], [8.447, 12.5, 8.187], [9.742, 8.948, 14.454], [8.64, 8.948, 3.125], [7.394, 13.993, 13.896], [5.811, 10.11, 4.919], [4.658, 1.835, 12.438]], "Te": [[3.344, 1.701, 8.412], [12.937, 3.495, 8.168], [4.484, 8.583, 3.349], [9.242, 5.679, 4.623], [13.738, 5.789, 3.059], [13.588, 14.367, 1.519], [12.647, 7.288, 9.643], [13.076, 7.096, 13.97], [13.218, 8.755, 6.096], [5.265, 4.518, 4.901], [9.297, 8.728, 6.815], [0.03, 9.496, 2.41], [14.465, 0.099, 9.274], [1.795, 14.015, 5.695], [1.779, 7.538, 11.31], [1.701, 5.604, 7.57], [7.143, 10.566, 12.404], [1.792, 13.393, 12.793], [0.216, 1.871, 13.101], [3.833, 4.606, 10.514], [2.476, 10.238, 6.505], [6.35, 14.159, 3.072], [12.68, 11.327, 14.141], [11.043, 0.49, 13.131]]}}, "structure_relaxed_by_dft": {"cubic_cell_side_angstrom": 14.653, "positions_angstrom": {"As": [[10.844, 0.069, 6.406], [6.923, 6.579, 4.238], [9.713, 13.707, 10.038], [3.006, 1.671, 0.8], [14.336, 3.821, 4.969], [13.166, 0.192, 5.488], [4.997, 5.075, 7.675], [11.072, 0.742, 8.824], [9.514, 6.973, 1.922], [3.414, 12.181, 5.07], [12.514, 4.926, 6.211], [1.105, 2.875, 1.923], [8.399, 3.119, 0.102], [12.768, 13.056, 3.725], [3.914, 7.237, 7.638], [7.361, 5.702, 1.875], [14.592, 11.199, 6.448], [8.749, 14.31, 4.264], [0.453, 4.225, 14.57], [9.153, 3.301, 3.827], [5.215, 12.9, 6.599], [12.697, 2.152, 4.002], [10.966, 2.915, 5.575], [0.258, 11.798, 4.061], [6.926, 6.521, 10.549], [10.223, 2.433, 1.689], [5.393, 0.348, 5.25]], "Sb": [[5.98, 9.484, 1.333], [2.896, 4.818, 2.396], [9.89, 12.623, 13.624], [10.596, 4.466, 9.501], [0.569, 8.098, 8.834], [10.691, 12.026, 6.74], [5.47, 12.999, 12.361], [5.24, 4.208, 13.242], [14.019, 5.915, 11.816], [8.819, 9.822, 9.612], [4.834, 8.989, 12.296], [9.988, 5.024, 13.682], [5.612, 2.234, 10.199], [8.636, 1.468, 12.638], [11.733, 9.283, 12.655], [3.365, 13.624, 8.44], [0.943, 7.785, 4.625], [1.414, 12.795, 1.178], [1.119, 2.691, 10.296], [1.455, 10.593, 12.492], [6.729, 8.325, 6.737], [10.786, 10.264, 1.763], [13.498, 13.226, 11.556]], "Se": [[7.627, 0.816, 6.07], [9.577, 12.549, 1.527], [6.293, 9.581, 9.028], [7.289, 5.628, 8.295], [6.08, 7.022, 0.375], [11.51, 12.099, 10.138], [6.018, 13.954, 10.057], [3.072, 14.438, 2.305], [11.687, 4.184, 0.938], [4.704, 2.946, 1.993], [8.878, 11.96, 4.86], [14.574, 11.078, 10.449], [11.465, 3.741, 11.871], [3.541, 10.788, 10.919], [9.25, 2.309, 8.844], [9.093, 7.445, 10.926], [2.541, 5.497, 14.51], [3.69, 9.614, 14.558], [7.556, 4.515, 11.796], [8.602, 12.562, 8.23], [9.69, 9.185, 14.293], [8.64, 8.984, 2.938], [7.524, 14.093, 13.875], [5.908, 10.173, 4.941], [4.938, 1.658, 12.664]], "Te": [[3.51, 1.778, 8.275], [13.0, 3.435, 8.331], [4.572, 8.447, 3.57], [9.705, 5.82, 4.318], [14.034, 5.759, 3.208], [13.651, 14.293, 1.564], [12.662, 7.29, 9.722], [13.016, 7.229, 14.084], [13.427, 8.769, 6.222], [5.786, 4.432, 5.157], [9.537, 8.784, 6.998], [14.627, 9.605, 2.61], [0.115, 0.212, 9.466], [1.68, 13.916, 6.065], [1.755, 7.455, 11.442], [1.675, 5.892, 7.349], [7.13, 10.669, 12.476], [1.764, 13.479, 13.111], [0.529, 2.076, 12.988], [3.918, 4.669, 10.797], [2.413, 10.192, 6.546], [6.394, 13.976, 3.038], [12.79, 11.399, 14.193], [11.202, 0.456, 13.261]]}}, "run_times": ["melt and quench on a learned NEP in LAMMPS, and an anneal on PET-MAD-S 1.6, 6 runs (99 to 101 atoms): 773 to 1,416 s each on 4 vCPUs (AMD EPYC, Intel Xeon).", "r²SCAN+rVV10 relaxation in VASP, 6 runs (99 to 101 atoms): 360 to 1,486 s each on 16 vCPUs (AMD EPYC, Intel Xeon).", "r²SCAN response to a field in VASP, 4 runs (99 to 101 atoms): 2,487 to 5,585 s each on 16 vCPUs (AMD EPYC, Intel Xeon).", "r²SCAN+rVV10 force constants in VASP, 3 runs (99 to 101 atoms): 615 to 731 s each on 16 vCPUs (AMD EPYC, Intel Xeon).", "r²SCAN+rVV10 elastic constants in VASP, 6 runs (99 to 101 atoms): 670 to 1,680 s each on 16 vCPUs (AMD EPYC, Intel Xeon).", "HSE06 levels in VASP, 4 runs (99 to 101 atoms): 165 to 260 s each on 16 vCPUs (AMD EPYC, Intel Xeon).", "r²SCAN optical spectrum in VASP, 4 runs (99 to 101 atoms): 418 to 687 s each on 16 vCPUs (AMD EPYC, Intel Xeon)."]}